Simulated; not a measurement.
{"formula": "Y2(CO3)2(C2O4)·2H2O", "space_group": "Cmcm", "property": "relaxed structure and formation energy", "method": {"name": "r²SCAN+rVV10", "program": "dft", "known_error": "On molecular and organic crystals with hydrogen in our tests, none with a Hubbard U, it put 14 formation energies 0.1 eV per atom below their measured enthalpies, and made volumes 5% too small, on average. Its competing phases and elements may have used any of our builds. Put on one zero, their energies agreed within 0.13 meV per atom in nine of ten, but about one magnetic run in fifty ended in another state."}, "notes": ["The hull is built from a list of measured and predicted phases of these elements, in the same method. Most of those were relaxed by a learned potential and then loosely by DFT, which in a few left the potential's cell as it was.", "In our tests the cohesive energies of 22 transition metals missed by 0.4 eV per atom on average, and a compound carries its elements' errors in proportion.", "A label such as C1 counts that element's sites, in the structure's order.", "The gap in r²SCAN+rVV10 is typically 20 to 30% too narrow, by our tests."], "caution": "Some of these results are doubtful; see the notes after them.", "structure": {"cell": {"a": 14.932, "b": 7.771, "c": 9.49}, "sites": [["Y", "8e", 0.2076, 0, 0], ["H", "16h", 0.1001, 0.3954, 0.0042], ["C", "8f", 0, 0.099, 0.0069], ["C", "8g", 0.2241, 0.8071, 0.25], ["O", "8e", 0.3638, 0, 0], ["O", "8g", 0.1784, 0.9485, 0.25], ["O", "16h", 0.075, 0.171, 0.0118], ["O", "16h", 0.2468, 0.2548, 0.6309]], "relaxed_in": "r²SCAN+rVV10", "before_relaxation": {"source": "a calculated one from the Materials Project", "space_group": "C222_1", "cell": {"a": 7.846, "b": 15.168, "c": 9.623}, "sites": [["Y", "4b", 0, 0.2066, 0.25], ["Y", "4b", 0, 0.793, 0.25], ["H", "8c", 0.1021, 0.3983, 0.2318], ["H", "8c", 0.1044, 0.3984, 0.7585], ["C", "8c", 0.0984, 0.0003, 0.2597], ["C", "8c", 0.1918, 0.2253, 0.0004], ["O", "4b", 0, 0.3622, 0.25], ["O", "4b", 0, 0.6376, 0.25], ["O", "8c", 0.0514, 0.179, 0.9995], ["O", "8c", 0.1698, 0.0742, 0.7255], ["O", "8c", 0.1717, 0.0746, 0.2593], ["O", "8c", 0.2473, 0.2512, 0.3818], ["O", "8c", 0.2472, 0.2527, 0.6196]]}}, "values": {"formation_energy_eV_per_atom": -1.949, "energy_above_hull_meV_per_atom": 4, "cohesive_energy_eV_per_atom": 5.72, "band_gap_eV": 4.04, "gap_is_direct": true, "least_direct_gap_eV": 4.04, "density_g_per_cm3": 2.54, "volume_Å3_per_atom": 12.51, "magnetic_order": "none", "dimensions_of_bonding": 3, "is_polar": false, "nearest_neighbours_Å": {"H–O": 0.98, "C–O": 1.25, "Y–O": 2.33}, "neighbours": {"Y": "9 O at 2.33 to 2.45 Å", "H": "1 O at 0.98 Å, facing 1 O at 1.79 Å (O–H···O 159°)", "C1": "2 O at 1.25 Å (127° apart) and 1 C at 1.54 Å", "C2": "3 O (2 at 1.27 and 1 at 1.29 Å)", "O1": "2 H at 0.98 Å (113° apart) and 1 Y at 2.33 Å", "O2 and O4": "1 C at 1.27 to 1.29 Å and 2 Y at 2.37 to 2.45 Å", "O3": "1 C at 1.25 Å and 1 Y at 2.39 Å"}, "lowest_mixture_of_other_formulas": [{"formula": "Y2(CO3)3", "space_group": "I2_13", "share_of_atoms": 0.636, "formation_energy_eV_per_atom": -2.463, "structure_is_by_analogy": true}, {"formula": "H2O", "space_group": "R-3", "share_of_atoms": 0.273, "formation_energy_eV_per_atom": -1.067, "structure_is_from": "the Materials Project"}, {"formula": "CO2", "space_group": "Pa-3", "share_of_atoms": 0.068, "formation_energy_eV_per_atom": -1.384, "structure_is_from": "the Materials Project"}, {"formula": "C", "share_of_atoms": 0.023}], "energy_above_that_mixture_meV_per_atom": 4}, "notes_on_the_results": {"notes": ["DFT reaches this structure both by itself and after a learned potential has taken the relaxation's first steps. Its relaxation looked for no distortion of lower symmetry, except any that an order of spins or orbitals brings. A separate calculation of its harmonic phonons, in the same method, gave an imaginary mode. That may mean that the crystal would distort at 0 K. These values are for the structure as given.", "The crystal's relaxation began in space group C222_1 with 44 atoms in the primitive cell, and ended within 0.03 Å of the higher symmetry of space group Cmcm.", "Through its 9 O, Y shares edges with 2 Y, and corners with 2 Y. That count leaves out C.", "The formation energy is relative to hcp Y (ferromagnetic in r²SCAN+rVV10, unlike the real metal; the moments lower that metal by about 40 meV per Y atom), H₂ molecules, graphite and O₂ molecules.", "No other structure of this formula was found to lie lower.", "No moments survive from a start with parallel spins.", "The band gap is direct, at Γ."]}, "run_times": {"relaxation_and_ground_state": ["The learned potential PET-MAD, first guess at the structure, which DFT may not use (44 atoms): 19 s on 4 vCPUs (AMD EPYC).", "r²SCAN+rVV10 single point, 3 runs (44 atoms): from 11 s (72 k-points) to 21 s (3×3×3 k-mesh, spin-polarised) on 16 vCPUs (AMD EPYC), summing to 50 s.", "r²SCAN+rVV10 relaxation, 2 runs (44 atoms): 21 s (18 k-points, 6 steps) and 27 s (3×3×3 k-mesh, 8 steps) on 16 vCPUs (AMD EPYC).", "r²SCAN+rVV10 single point with band energies, 2 runs (44 atoms, 3×3×3 k-mesh): 9 s (bands at 10 k-points) and 16 s (bands at 49 k-points) on 16 vCPUs (AMD EPYC).", "Together these used 34 vCPU-minutes."]}}